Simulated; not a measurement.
{"title": "Selective deposition: HfCpCl₃ [trichloro(cyclopentadienyl)hafnium] on a layer of the inhibitor AcOH [acetic acid] on amorphous SiO₂ with 4.1 OH per nm²", "layer": {"each_molecule_binds_by": "AcOH + OH* → C₂H₃O₂* + H₂O", "molecules_in_the_full_cell": 5, "molecules_per_nm2": 3.4, "note": "The layer is taken as given here, whether or not it would form and last at a process's temperature."}, "notation": "A star marks what is bound to the surface, and an inhibitor's group is written as its formula in square brackets.", "series": [{"series": "Selective deposition: HfCpCl₃ [trichloro(cyclopentadienyl)hafnium] on a layer of AcOH [acetic acid] on each surface", "what_changes": "the surface"}, {"series": "Selective deposition: each precursor on a layer of AcOH [acetic acid] on amorphous SiO₂ with 4.1 OH per nm²", "what_changes": "the precursor"}, {"series": "Selective deposition: HfCpCl₃ [trichloro(cyclopentadienyl)hafnium] on a layer of each inhibitor on amorphous SiO₂ with 4.1 OH per nm²", "what_changes": "the inhibitor"}], "method": {"slab": "The slab was cut from a glass that the learned potential PET-MAD-S 1.6 quenched from the melt, and that r²SCAN+rVV10 relaxed to zero stress. Its lower part is held, and the cut bonds there are capped with H or OH. That potential chose which silanols to condense, and annealed the top, and r²SCAN+rVV10 then chose among several forms. Learned potentials proposed the layer's packing. For this record DFT relaxed all but the 34 held atoms of the slab's 126 (Si₂₉C₁₀H₂₂O₆₅), in a periodic cell of 12.05 by 12.04 Å at 91° (1.45 nm²) that is 30 Å high. Those atoms and that height are the full layer's.", "dft": "Plane-wave PAW DFT, with a cutoff of 540 eV (around which the plane waves fade out), the Γ point alone, Gaussian smearing of 0.01 eV and a dipole correction. Each gas is one molecule in a box, at the same cutoff. Structures were converged on r²SCAN+rVV10's own forces, to 0.05 eV/Å, or at worst 0.1, unless a doubt says otherwise, by our optimiser, in which a learned potential only chooses the next point. Each energy is then a single point with a search for lower electronic states, magnetic ones included. The values in HSE06-D3(BJ), optB88-vdW, rev-vdW-DF2 and ωB97M-V are such single points on r²SCAN+rVV10's structures, and not those methods' own minima or saddles.", "search": "The structures were proposed by the potential PET-MAD (PET-MAD-S 1.6, learned from r²SCAN without spin), with D3(BJ) added. For binding, the whole precursor was dropped on the layer from up to 32 starts, and the lowest were briefly annealed with the layer. A reaction's own start counts as bound too, unless the potential's way in to it has a hump that would hinder it. A lower start behind such a hump is noted, or listed as a reaction if it binds by over 1.8 eV. Each search's energies count from the lowest, in DFT, of a few forms of the layer alone, among them any lower one that it had itself made. These reactions were searched, unless a note says otherwise: the sort that is fastest on the clean face and up to two others, at the roomiest places that the layer leaves, and the likeliest of a few sorts of attack on the inhibitor. For each, the precursor was lowered into the layer from up to 32 starts, held with its bonds half made, and annealed. The lowest structures were climbed to saddles, or scanned along those bonds. Where the top was low, the precursor was also drawn back out by stages, to look for a higher point on its way in. DFT then converged the best path's top and its products, but didn't follow the path between them. A saddle has a negative curvature in DFT along the reacting bonds, and may have soft unstable motions besides. Where none was reached, the top is a structure that springs held, without the springs' energy, which can lie above or below the true saddle. Where the way in has a top too, the values are for the one whose free energy at 500 K is estimated to be higher, and each rate takes whichever is higher by its own method and temperature. A second learned potential also annealed some of the best structures, and its structure is used where DFT found that clearly lower. A lower pose or path, or another reaction altogether, may exist.", "states": "All of these are r²SCAN+rVV10's, unless a key names another method. An atom's number is its place in the cell, and a bonded neighbour is any atom within about 1.3 times the sum of the covalent radii, which at a saddle can be a mere contact. Energies count from the surface before the step, with any arriving gas far away. A slab's gap and edges are those of the whole thin slab at its k-points, surface states and underside included, so they aren't the material's own. The dipole is the whole cell's, and is positive where its positive end is on top. The room above a site is the mean distance to the inhibitors' nearest heavy atom from points 1.5, 3 and 4.5 Å above it, each counted up to 6 Å. Positions are those of the precursor and the atoms that hold it, with the vacuum along +z.", "rates": "Rates are by transition-state theory, from each named method's energies on r²SCAN+rVV10's structures, with a value for each temperature. The spread is the range of the methods' logarithms. rev-vdW-DF2 and optB88-vdW are close kin, so their agreement shows little. Gases are ideal, with their translation, rigid rotation, symmetry number and spin. Calculated vibrations are r²SCAN+rVV10's harmonic ones, of the whole molecule and of the surface's light atoms that it engages. A small imaginary one counts as real, and any under 50 cm⁻¹ is raised to that. Estimated vibrations come from a rule of ours, which turns a gas's rigid motions into soft vibrations and is fitted to calculated ones, so their prefactors are only typical ones. On 919 calculated states, most of them outside that fit, it misses the free energy's thermal part by 12% on average (about 13-fold in a rate at 280 °C), and by far more with bulky ligands, so it's shifted to match a like calculated state where there is one. For a bulky precursor that is bonded or reacting on an insulator's layer, that shift instead comes from fits of ours to how tightly its structure is held, made on about 4,000 calculated states. With each face left out in turn, they miss those states' thermal part by 5% on average (about threefold in a rate at 250 °C). They're less sure in the most crowded states, and at a top that is no saddle. Every site is taken to cover 0.2 nm², to match the calculated one, to ignore its neighbours and to trap each molecule that strikes it while it's empty. Desorption follows from that by detailed balance. “At once” marks a constant over kT/h, about 10¹³ s⁻¹, where this theory fails and no spread is given. A reaction's rate is how fast an unreacted site is converted for good, if that were its only reaction. A product can fall back until its by-product leaves, or until a further step uses it up, which is assumed to take a second. Only the time that a site spends unreacted is counted, so a rate can exceed that step's. The rate includes the wait for a molecule, so it can't exceed the collisions, and methods that all reach that limit may still differ on the barrier. Tunnelling, other conformers and a weakly bound molecule's free gliding are left out, so the spread isn't the whole error. These are single steps on an ideal face, and not rates of growth."}, "known_errors": ["A second check judged r²SCAN+rVV10's mean errors by pass marks that we fixed beforehand. The 55 free-energy barriers to desorption from metals were 22% off, mostly too high, which passes, but is no better than guessing one value for all (rev-vdW-DF2 was 30% off, mostly too low, and misses). Without Au and Ag r²SCAN+rVV10's error is 32%, which would miss. The 31 on bare oxides and graphite were 18% off, which passes (rev-vdW-DF2 was 29% off, and misses). The 20 prefactors of desorption were 1.5 decades off, mostly too high, which only just passes, but is no better than guessing one value for all. The 16 free-energy barriers to a first reaction on metals were 26% off, mostly too low, which misses (rev-vdW-DF2 was 26% off, mostly too low, and misses). The 14 free-energy barriers to a layer's decomposition on metals were 51% off, mostly too high, which misses, and is no better than guessing one value for all (rev-vdW-DF2 was 50% off, and misses). The worst was four times too high, in a perfect layer that left its fragments no free site, and 3 more layers gave no value. The 10 chances that a precursor reacts at a collision were 4.2 decades off, too high in 8, which misses, and is no better than guessing one value for all (rev-vdW-DF2 was 4.0 decades off, too high in 8, and misses). About half of those references are our estimates from the dose that saturates a face, whereas the calculation is for its best site. The 12 chances that H₂ or CH₄ reacts at a collision with a metal were 1.6 decades off, too high in 12, which passes (rev-vdW-DF2 was 1.0 decades off, too high in 10, and passes). The 43 full layers' densities were 27% off, which misses. On metals the outcome was right for 42 of 43 molecules that react on heating, and 18 of 27 that leave whole, which misses. Another 5 of its slowest cases hadn't ended. No rate was checked for a precursor of Mo, Ru or Hf, on a native oxide, or for any precursor on a layer.", "The layer is one packing in a small periodic cell, on an ideal slab, and a missing molecule repeats in every cell. A real layer has a range of gaps, and boundaries and dirt, and can spread aside to make room. A co-reactant can also change it, as by hydrolysing a silane's remaining ligands. So these numbers don't say whether a real film grows. No barrier in a layer has been checked against a measurement.", "Forty cases on layers were searched again, from another seed and with twice the effort. In r²SCAN+rVV10, 76 bound states moved by 0.06 eV on average (5% of the binding), and three were lower by 0.2 to 0.9 eV. 126 reactions' tops moved by 0.15 eV (13% of their mean distance from the gas's level): 12 were lower by 0.2 to 1.3 eV, and 14 higher by 0.2 to 1.0. Both searches share their potentials and their rules for sites, and can miss the same path.", "Outside the rates, energies are electronic ones, extrapolated to no smearing, with no zero-point, thermal or entropy terms and no spin–orbit coupling. They hold for this slab and coverage, and the slab's size wasn't varied for this case.", "These are calculated steps on ideal slabs, and no forecast of whether or where a film grows, even where the methods agree. A rule that we built on such steps called 22 of 50 published cases of selective deposition rightly (44%), where always saying “no selectivity” gets 25.", "The SiO₂ slab isn't in its lowest form. The values here count from the slab as it was prepared, unless they say otherwise."], "doubts": ["This is one patch of 1.5 nm² of one glass, whose sites differ from each other and from other patches'. It has strained small rings, and hollows about 5 Å deep."], "on_the_layer_with_one_molecule_missing": {"the_layer_alone": {"room_above_the_roomiest_site_Å": 5.2, "gap_eV": {"r²SCAN+rVV10": 5.16, "HSE06-D3(BJ)": 6.57}, "band_edges_from_the_vacuum_eV": {"r²SCAN+rVV10": {"highest_filled": -7.01, "lowest_empty": -1.85}, "HSE06-D3(BJ)": {"highest_filled": -7.95, "lowest_empty": -1.38}}, "dipole_e_Å": -0.27}, "binding": {"value": {"quantity": "adsorption energy of the whole precursor, which is negative where it binds", "eV": {"r²SCAN+rVV10": -0.94, "HSE06-D3(BJ)": -0.96, "optB88-vdW": -1.02, "rev-vdW-DF2": -0.78, "ωB97M-V": -1.03}, "agreement": "The slab's 5 methods with dispersion agree on the sign, and span 0.25 eV, or 27% of r²SCAN+rVV10's value."}, "held_by": "bonding of its Hf to an inhibitor's O and hydrogen bonding of its Cl to the face's H", "shortest_distances_Å": {"its Cl to the face's H": 2.3, "its Hf to an inhibitor's O": 2.23}, "height_of_its_Hf_above_the_undisturbed_layer's_highest_heavy_atom_Å": 0.6, "bader_charge_of_the_bound_molecule_e": -0.02}, "reactions": [{"sort": "exchange of its Cl with the face's O–H", "equation": "O–H* + HfCpCl₃ → O–Hf(C₅H₅)Cl₂* + HCl", "outcome": "DFT converged a saddle, which in the learned potential leads from the whole precursor to the products. On the way in between the inhibitors, the potential found no hump that lay above both its own top of the reaction and a level 1.1 eV under the gas.", "values": [{"quantity": "energy of the saddle, from the layer and the gas apart", "eV": {"r²SCAN+rVV10": -0.26, "HSE06-D3(BJ)": -0.24, "optB88-vdW": -0.47, "rev-vdW-DF2": -0.11, "ωB97M-V": -0.36}, "agreement": "The slab's 5 methods with dispersion agree on the sign, and span 0.36 eV, or 138% of r²SCAN+rVV10's value."}, {"quantity": "barrier, from the bound precursor to the saddle", "eV": {"r²SCAN+rVV10": 0.68, "HSE06-D3(BJ)": 0.72, "optB88-vdW": 0.55, "rev-vdW-DF2": 0.66, "ωB97M-V": 0.67}, "agreement": "The slab's 5 methods with dispersion span 0.17 eV, or 25% of r²SCAN+rVV10's value."}, {"quantity": "that top less the same reaction's on the clean face, each from its own reactants apart, in its own cell and at its own best site, which needn't be the same one", "eV": {"r²SCAN+rVV10": 0.16, "HSE06-D3(BJ)": 0.27, "optB88-vdW": 0.07, "rev-vdW-DF2": 0.21, "ωB97M-V": -0.01}, "agreement": "The slab's 5 methods with dispersion lie on both sides of zero, and span 0.28 eV, or 175% of r²SCAN+rVV10's value."}, {"quantity": "reaction energy with all the products on the surface, from the layer and the gas apart", "eV": {"r²SCAN+rVV10": -0.47, "HSE06-D3(BJ)": -0.57, "optB88-vdW": -0.65, "rev-vdW-DF2": -0.38, "ωB97M-V": -0.52}, "agreement": "The slab's 5 methods with dispersion agree on the sign, and span 0.27 eV, or 57% of r²SCAN+rVV10's value."}, {"quantity": "reaction energy with its last product in the gas, from the layer and the gas apart", "eV": {"r²SCAN+rVV10": -0.12, "HSE06-D3(BJ)": -0.19, "optB88-vdW": -0.29, "rev-vdW-DF2": -0.05, "ωB97M-V": -0.22}}], "states": [{"state": "the reaction's top", "energy_eV": -0.26, "lengths_Å": {"H91–Cl134": 1.3, "Hf122–O90": 2.03, "O90–H91": 2.13, "Hf122–Cl134": 3.06}, "height_of_its_Hf_above_the_undisturbed_layer's_highest_heavy_atom_Å": -1.4, "bonded_neighbours_Å": {"O90": "Si71 1.59, Hf122 2.03", "H91": "Cl134 1.30", "Hf122": "O90 2.03, O111 2.26, Cl135 2.37, Cl133 2.43, Cl134 3.06, C126 2.50, C127 2.51, C125 2.55, C123 2.58, C124 2.61", "Cl134": "H91 1.30, Hf122 3.06"}, "bader_charges_e": {"O90": -1.53, "H91": 0.37, "Hf122": 2.48, "Cl134": -0.36}, "gap_eV": {"r²SCAN+rVV10": 3.68, "HSE06-D3(BJ)": 4.58}, "dipole_e_Å": -0.04}, {"state": "the products on the surface", "energy_eV": -0.47, "lengths_Å": {"H91–Cl134": 1.33, "Hf122–O90": 1.96, "O90–H91": 4.91, "Hf122–Cl134": 5.81}, "height_of_its_Hf_above_the_undisturbed_layer's_highest_heavy_atom_Å": -1.2, "bonded_neighbours_Å": {"O90": "Si71 1.59, Hf122 1.96", "H91": "Cl134 1.33", "Hf122": "O90 1.96, O111 2.33, Cl135 2.38, Cl133 2.42, C126 2.47, C127 2.48, C125 2.51, C123 2.53, C124 2.55", "Cl134": "H91 1.33"}, "bader_charges_e": {"O90": -1.51, "H91": 0.41, "Hf122": 2.49, "Cl134": -0.46}, "gap_eV": {"r²SCAN+rVV10": 3.81, "HSE06-D3(BJ)": 4.7}, "dipole_e_Å": -0.53}, {"state": "the surface without what leaves", "energy_eV": -0.12, "lengths_Å": {"Hf122–O90": 1.97}, "height_of_its_Hf_above_the_undisturbed_layer's_highest_heavy_atom_Å": -1.0, "bonded_neighbours_Å": {"O90": "Si71 1.58, Hf122 1.97", "Hf122": "O90 1.97, O111 2.28, Cl135 2.40, Cl133 2.41, C127 2.50, C126 2.50, C123 2.50, C125 2.51, C124 2.51"}, "bader_charges_e": {"O90": -1.51, "Hf122": 2.49}, "gap_eV": {"r²SCAN+rVV10": 3.86, "HSE06-D3(BJ)": 4.76}, "dipole_e_Å": -0.25}], "positions_Å": {"the reaction's top": "Si71 10.23 0.87 14.56; O90 10.94 1.16 15.95; H91 9.71 0.77 17.65; Hf122 12.62 1.35 17.07; C123 14.60 0.56 18.53; C124 15.05 1.76 17.94; C125 14.23 2.81 18.41; C126 13.28 2.25 19.31; C127 13.51 0.86 19.37; H128 15.00 -0.42 18.33; H129 15.83 1.85 17.21; H130 14.30 3.84 18.13; H131 12.51 2.79 19.83; H132 12.94 0.14 19.95; Cl133 12.56 -1.08 16.90; Cl134 10.17 0.89 18.86; Cl135 13.84 1.92 15.13"}}, {"sort": "exchange of its C₅H₅ with the face's O–H", "equation": "O–H* + HfCpCl₃ → O–HfCl₃* + CpH"}, {"sort": "an attack at the O that anchors the inhibitor, with a ligand going to the face's Si", "equation": "[C₂H₃O₂]* + HfCpCl₃ → Cl* + [C₂H₃O₂]Hf(C₅H₅)Cl₂"}], "rates": {"celsius": [150, 250, 350], "gas_pressure_Pa": 10, "log10_collisions_with_a_site_per_second": [4.1, 4.1, 4.1], "the_whole_molecule": {"vibrations": "estimated", "entropy_of_adsorption_J_per_mol_K_at_250_C_and_1_bar": -202, "desorption": {"log10_prefactor_per_second_at_250_C": 18.4, "arrhenius_activation_energy_eV_at_250_C": {"r²SCAN+rVV10": 0.83, "rev-vdW-DF2": 0.67, "optB88-vdW": 0.91, "HSE06-D3(BJ)": 0.85, "ωB97M-V": 0.91}, "log10_rate_constant_per_second": {"r²SCAN+rVV10": [8.5, 10.4, 11.7], "rev-vdW-DF2": [10.4, 12.0, 13.0], "optB88-vdW": [7.6, 9.7, 11.1], "HSE06-D3(BJ)": [8.3, 10.2, 11.5], "ωB97M-V": [7.5, 9.6, 11.0], "spread": [2.9, 2.4, 2.0]}}, "log10_share_of_sites_taken_if_it_did_not_react": {"r²SCAN+rVV10": [-4.4, -6.3, -7.6], "rev-vdW-DF2": [-6.3, -7.9, -8.9], "optB88-vdW": [-3.5, -5.6, -7.0], "HSE06-D3(BJ)": [-4.1, -6.1, -7.5], "ωB97M-V": [-3.3, -5.5, -6.9], "spread": [3.0, 2.4, 2.0]}}, "reactions": [{"equation": "O–H* + HfCpCl₃ → O–Hf(C₅H₅)Cl₂* + HCl", "vibrations": "calculated and estimated", "over_its_transition_state_from_the_bound_molecule": {"log10_prefactor_per_second_at_250_C": 13.7, "arrhenius_activation_energy_eV_at_250_C": {"r²SCAN+rVV10": 0.6, "rev-vdW-DF2": 0.59, "optB88-vdW": 0.47, "HSE06-D3(BJ)": 0.65, "ωB97M-V": 0.59}, "log10_rate_constant_per_second": {"r²SCAN+rVV10": [6.5, 7.9, 8.8], "rev-vdW-DF2": [6.7, 8.0, 8.9], "optB88-vdW": [8.1, 9.2, 9.9], "HSE06-D3(BJ)": [6.0, 7.5, 8.5], "ωB97M-V": [6.7, 8.0, 8.9], "spread": [2.1, 1.7, 1.4]}}, "log10_reverse_rate_constant_per_second": {"r²SCAN+rVV10": [11.3, 11.8, 12.1], "rev-vdW-DF2": [10.7, 11.3, 11.7], "optB88-vdW": [11.7, 12.2, 12.4], "HSE06-D3(BJ)": [9.9, 10.6, 11.2], "ωB97M-V": [12.0, 12.3, 12.6], "spread": [2.1, 1.7, 1.4]}, "desorption_of_its_by_product": {"log10_prefactor_per_second_at_250_C": 15.6, "arrhenius_activation_energy_eV_at_250_C": {"r²SCAN+rVV10": 0.29, "rev-vdW-DF2": 0.27, "optB88-vdW": 0.3, "HSE06-D3(BJ)": 0.32}, "log10_rate_constant_per_second": {"r²SCAN+rVV10": [12.1, 12.8, "at once"], "rev-vdW-DF2": [12.4, 13.0, "at once"], "optB88-vdW": [12.0, 12.7, "at once"], "HSE06-D3(BJ)": [11.8, 12.5, 13.0], "ωB97M-V": [12.8, "at once", "at once"], "spread": [1.0, null, null]}}, "log10_chance_that_a_colliding_molecule_reacts_before_it_leaves": {"r²SCAN+rVV10": [-2.1, -2.6, -2.9], "rev-vdW-DF2": [-3.7, -4.0, -4.1], "optB88-vdW": [-0.2, -0.7, -1.3], "HSE06-D3(BJ)": [-2.3, -2.7, -3.0], "ωB97M-V": [-0.9, -1.6, -2.1], "spread": [3.5, 3.3, 2.8]}, "log10_rate_per_site_per_second_if_it_were_the_only_reaction": {"r²SCAN+rVV10": [2.1, 1.5, 1.1], "rev-vdW-DF2": [0.4, 0.1, 0.0], "optB88-vdW": [4.0, 3.4, 2.8], "HSE06-D3(BJ)": [1.9, 1.3, 1.0], "ωB97M-V": [3.2, 2.5, 2.0], "spread": [3.6, 3.3, 2.8]}}, {"equation": "O–H* + HfCpCl₃ → O–HfCl₃* + CpH"}, {"equation": "[C₂H₃O₂]* + HfCpCl₃ → Cl* + [C₂H₃O₂]Hf(C₅H₅)Cl₂, where the inhibitor's group is in square brackets", "vibrations": "estimated", "over_its_transition_state_from_the_bound_molecule": {"log10_prefactor_per_second_at_250_C": 12.2, "log10_rate_constant_per_second": {"r²SCAN+rVV10": [-0.2, 2.2, 3.8], "rev-vdW-DF2": [-0.3, 2.1, 3.7], "optB88-vdW": [0.6, 2.8, 4.3], "HSE06-D3(BJ)": [-1.3, 1.3, 3.0], "ωB97M-V": [1.1, 3.2, 4.6], "spread": [2.4, 1.9, 1.6]}}, "log10_rate_per_site_per_second_if_it_were_the_only_reaction": {"r²SCAN+rVV10": [-4.6, -4.2, -3.9], "rev-vdW-DF2": [-6.6, -5.8, -5.2], "optB88-vdW": [-2.8, -2.8, -2.7], "HSE06-D3(BJ)": [-5.4, -4.8, -4.4], "ωB97M-V": [-2.3, -2.3, -2.3], "spread": [4.3, 3.5, 2.9]}}]}}, "run_times": ["annealing of the layer with the learned potential PET-MAD and D3(BJ), 2 runs (121 to 126 atoms): 353 to 488 s each on 16 vCPUs (AMD EPYC).", "search for the precursor's poses on the layer with the learned potential PET-MAD and D3(BJ), 2 runs (135 to 140 atoms): 518 to 663 s each on 16 vCPUs (AMD EPYC, Intel Xeon).", "search for the precursor's reaction in the layer with the learned potential PET-MAD and D3(BJ), 6 runs (135 to 140 atoms): 1,772 to 3,511 s each on 16 vCPUs (AMD EPYC, Intel Xeon).", "r²SCAN+rVV10 relaxation of a molecule in the DFT code, with the learned potential PET-MAD choosing the steps, 3 runs (2 to 14 atoms): 15 to 64 s each on 8 vCPUs (AMD EPYC).", "r²SCAN+rVV10 single point of a molecule in the DFT code, with a search for lower electronic states, 3 runs (2 to 14 atoms): 16 to 63 s each on 8 vCPUs (AMD EPYC).", "r²SCAN+rVV10 relaxation, with the learned potential PET-MAD choosing the steps, 26 runs (115 to 140 atoms): 30 to 168 s each on 16 vCPUs (AMD EPYC, Intel Xeon).", "anneals by molecular dynamics, and relaxations with a learned potential, and not DFT, 8 runs (135 to 140 atoms): 127 to 196 s each on one shared H100.", "r²SCAN+rVV10 single point, with a search for lower electronic states, 22 runs (115 to 140 atoms): 59 to 508 s each on 16 vCPUs (AMD EPYC, Intel Xeon).", "r²SCAN+rVV10 search for a saddle in the DFT code, with the learned potential PET-MAD choosing the steps, 11 runs (135 to 140 atoms): 86 to 489 s each on 16 vCPUs (AMD EPYC, Intel Xeon).", "r²SCAN+rVV10 relaxation of a molecule in the DFT code, with the learned potential PET-MAD choosing the steps, 2 runs (20 atoms): 27 to 35 s each on 16 vCPUs (AMD EPYC).", "r²SCAN+rVV10 single point of a molecule in the DFT code, with a search for lower electronic states, 2 runs (20 atoms): 47 to 85 s each on 16 vCPUs (AMD EPYC, Intel Xeon).", "rev-vdW-DF2 single point, with a search for lower electronic states, 2 runs (121 to 126 atoms): 51 to 57 s each on 16 vCPUs (AMD EPYC).", "optB88-vdW single point, with a search for lower electronic states, 2 runs (121 to 126 atoms): 56 to 68 s each on 16 vCPUs (AMD EPYC).", "HSE06-D3(BJ) single point, with a search for lower electronic states (126 atoms): 17 s on one H100.", "ωB97M-V single point, with a search for lower electronic states, 2 runs (121 to 126 atoms): 27 to 32 s each on one H200.", "rev-vdW-DF2 single point of a molecule in the DFT code, with a search for lower electronic states, 3 runs (2 to 14 atoms): 15 to 131 s each on 8 vCPUs (AMD EPYC, Intel Xeon).", "optB88-vdW single point of a molecule in the DFT code, with a search for lower electronic states, 3 runs (2 to 14 atoms): 11 to 129 s each on 8 vCPUs (AMD EPYC, Intel Xeon).", "HSE06-D3(BJ) single point of a molecule in the DFT code, with a search for lower electronic states (14 atoms): 14 s on one H100.", "ωB97M-V single point of a molecule in the DFT code, with a search for lower electronic states (14 atoms): 28 s on one H100.", "HSE06-D3(BJ) single point of a molecule in the DFT code, with a search for lower electronic states, 2 runs (2 to 11 atoms): 14 to 21 s each on 8 vCPUs (AMD EPYC).", "ωB97M-V single point of a molecule in the DFT code, with a search for lower electronic states, 2 runs (2 to 11 atoms): 35 to 65 s each on 8 vCPUs (AMD EPYC).", "rev-vdW-DF2 single point of a molecule in the DFT code, with a search for lower electronic states, 2 runs (20 atoms): 38 to 107 s each on 16 vCPUs (Intel Xeon).", "optB88-vdW single point of a molecule in the DFT code, with a search for lower electronic states, 2 runs (20 atoms): 27 to 40 s each on 16 vCPUs (AMD EPYC, Intel Xeon).", "HSE06-D3(BJ) single point of a molecule in the DFT code, with a search for lower electronic states, 2 runs (20 atoms): 37 to 62 s each on 16 vCPUs (AMD EPYC, Intel Xeon).", "ωB97M-V single point of a molecule in the DFT code, with a search for lower electronic states, 2 runs (20 atoms): 255 to 375 s each on 16 vCPUs (Intel Xeon).", "rev-vdW-DF2 single points on 10 structures in the DFT code, with a search for lower electronic states, 2 runs (135 to 140 atoms): 1,120 to 1,355 s each on 16 vCPUs (Intel Xeon).", "optB88-vdW single points on 10 structures in the DFT code, with a search for lower electronic states, 2 runs (135 to 140 atoms): 387 to 1,905 s each on 16 vCPUs (AMD EPYC, Intel Xeon).", "HSE06-D3(BJ) single points on 10 structures in the DFT code, with a search for lower electronic states, 2 runs (135 to 140 atoms): 2,382 to 2,481 s each on 16 vCPUs (AMD EPYC).", "a run of the DFT code that needed more memory (140 atoms): 9,123 s on 16 vCPUs (Intel Xeon).", "ωB97M-V single points on 10 structures in the DFT code, with a search for lower electronic states (140 atoms): 17,327 s on 32 vCPUs (Intel Xeon).", "r²SCAN+rVV10 force constants by finite differences in the DFT code, 6 runs (121 to 140 atoms): 208 to 1,981 s each on 16 vCPUs (AMD EPYC, Intel Xeon).", "r²SCAN+rVV10 force constants by finite differences in the DFT code (14 atoms): 839 s on 8 vCPUs (Intel Xeon).", "HSE06-D3(BJ) single point, with a search for lower electronic states (121 atoms): 15 s on one H200.", "ωB97M-V single points on 10 structures in the DFT code, with a search for lower electronic states (135 atoms): 6,587 s on 16 vCPUs (AMD EPYC)."]}